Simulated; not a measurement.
{"material": "amorphous Ti₅₃Ta₃₀Al₁₇ oxide", "nominal_atomic_percent": {"Al": 5.55, "O": 67.37, "Ta": 9.79, "Ti": 17.29}, "how_its_cells_were_made": "The learned potential PET-MAD-S 1.6 cooled 6 melts of about 102 atoms (starting temperature 3500 to 4400 K) at 77 to 98 K/ps, with its pressure corrected to DFT's, to 45% of their starting temperature, and then to 300 K in a few ps. VASP, in r²SCAN+rVV10 without spin, then relaxed each glass's atoms and volume at 0 K. Springs kept the hot anions from pairing. So fast a quench leaves more disorder than a real glass has, and the composition may really crystallise or unmix.", "cell": "Number 6 of 6. One cell's values scatter about the glass's.", "atoms_in_the_cell": {"Al": 6, "O": 70, "Ta": 10, "Ti": 18}, "structure": {"method": "A learned potential's quench, last relaxed in r²SCAN+rVV10 by our DFT code.", "cubic_cell_side_angstrom": 10.752, "positions_angstrom": {"Al": [[1.04, 4.75, 4.7], [2.09, 2.38, 6.73], [4.01, 5.13, 8.6], [2.39, 9.09, 1.75], [5.18, 2.79, 8.22], [9.0, 3.41, 3.5]], "O": [[0.89, 5.27, 0.36], [3.59, 3.51, 7.47], [2.81, 8.57, 6.12], [0.06, 4.81, 7.34], [9.23, 2.38, 7.03], [3.46, 5.69, 4.2], [4.55, 7.87, 4.42], [5.19, 9.5, 10.53], [7.47, 2.17, 3.12], [7.28, 8.61, 9.25], [9.27, 7.75, 3.02], [4.88, 6.99, 1.07], [1.42, 2.11, 2.81], [1.13, 2.62, 8.22], [8.21, 5.03, 7.46], [7.51, 0.99, 5.35], [9.7, 6.66, 5.66], [8.04, 8.86, 5.32], [7.09, 6.16, 9.65], [6.97, 3.85, 0.35], [1.03, 2.87, 10.58], [4.49, 3.91, 9.96], [7.04, 2.5, 8.65], [2.49, 0.45, 10.45], [3.19, 1.02, 6.75], [8.22, 4.89, 2.66], [9.08, 6.07, 0.65], [4.67, 1.21, 8.97], [7.37, 7.76, 0.8], [4.41, 6.88, 9.22], [3.82, 6.09, 6.97], [10.21, 4.09, 4.7], [0.88, 10.09, 2.12], [4.89, 1.74, 3.71], [1.64, 7.56, 8.3], [8.93, 10.55, 7.38], [1.46, 6.2, 5.65], [6.58, 10.56, 7.73], [6.56, 7.1, 3.39], [0.88, 8.22, 4.03], [1.98, 8.18, 0.29], [5.35, 4.76, 2.43], [10.09, 10.27, 4.56], [0.88, 1.22, 5.74], [3.18, 3.67, 1.46], [6.08, 8.24, 6.69], [1.21, 5.02, 2.99], [9.96, 3.35, 1.82], [10.34, 0.65, 10.58], [3.77, 10.23, 1.81], [9.02, 7.7, 7.94], [4.98, 10.2, 5.4], [7.86, 3.67, 5.05], [5.74, 1.95, 6.64], [9.86, 8.63, 10.7], [0.09, 8.72, 6.48], [2.25, 5.23, 9.14], [8.71, 10.46, 2.05], [5.13, 1.67, 0.9], [5.7, 4.56, 8.04], [5.27, 4.06, 5.18], [9.8, 1.72, 3.73], [0.84, 0.01, 8.2], [6.23, 9.98, 3.38], [2.97, 7.65, 2.67], [9.38, 4.0, 9.77], [2.62, 10.61, 4.07], [10.49, 6.36, 9.24], [2.17, 3.59, 5.41], [3.95, 9.44, 8.29]], "Ta": [[0.93, 0.64, 3.86], [0.51, 4.24, 9.22], [2.47, 7.49, 4.63], [6.32, 2.52, 4.76], [4.64, 0.03, 7.19], [8.74, 7.36, 9.9], [4.76, 6.53, 2.9], [5.78, 7.75, 10.32], [5.04, 3.53, 0.93], [1.31, 3.72, 1.68]], "Ti": [[1.06, 1.15, 9.63], [3.33, 7.83, 7.69], [4.31, 0.35, 10.65], [9.86, 8.25, 4.71], [8.09, 6.72, 2.26], [6.2, 8.71, 4.77], [7.58, 8.95, 7.36], [10.65, 10.54, 6.72], [10.65, 6.92, 7.22], [1.44, 6.8, 10.1], [8.73, 4.25, 0.8], [4.5, 0.0, 3.49], [7.32, 4.45, 8.86], [9.26, 4.03, 6.36], [7.68, 1.32, 7.3], [10.1, 10.1, 1.02], [8.43, 0.56, 3.67], [3.74, 4.64, 5.82]]}}, "density": {"method": "The volume that VASP's r²SCAN+rVV10 gave after the learned potential's quench.", "known_error": "It was 4% from the measured density (root mean square) in 45 oxide glasses and dense films.", "g_per_cm3": 5.28}, "thermal_conductivity": {"method": "Calculated by the harmonic theory of Allen and Feldman, in r²SCAN+rVV10 without spin, by our plane-wave PAW DFT code. That relaxed the cell's atoms again at its volume, to 0.003 eV/Å, and found its force constants by perturbation theory, at 500 eV and Γ. They were interpolated to 4×4×4 wavevectors, with the long-ranged forces of the Born charges. A mode's diffusivity sums its couplings to the others by the heat flux, and we gave that sum's delta function a Gaussian's standard deviation of 1.2 meV, which is four spacings of the lower half of the modes. The modes have Bose–Einstein statistics, and the structure is frozen at every temperature. Anharmonicity, the long free paths of sound waves, any electrons' heat and a film's interfaces are left out.", "known_error": "It usually reads low, and it failed its check on films. For about 55 bulk oxide glasses at room temperature, it gave a median 0.8 of the measured value, and 0.65 to 1.1 for eight in ten. About a quarter of those were measured as diffusivities, which we multiplied by our own heat capacities. For 19 oxide and nitride films the median was 0.8 too, but that range was 0.5 to 1.6, and it predicted the changes between one laboratory's films no better than assuming none. In–Zn and In–Ga–Zn oxides read 0.45 to 0.75, and no oxide of Hf or Zr could be checked. Other temperatures are nearly unchecked, and the cold values can be much lower still, as Si₃N₄'s was at 100 K.", "at_300_k_w_per_m_k": 0.931, "along_x_y_and_z_at_300_k_w_per_m_k": [0.959, 0.885, 0.948], "by_temperature_w_per_m_k": {"100 K": 0.412, "150 K": 0.603, "200 K": 0.746, "250 K": 0.852, "300 K": 0.931, "400 K": 1.03, "500 K": 1.09, "600 K": 1.13}}, "dielectric_response": {"method": "Perturbation theory in r²SCAN+rVV10 by our DFT code, on a shifted 2×2×2 mesh, with the ions' part from the harmonic modes at Γ. One soft mode can dominate that part in a cell.", "known_error": "These weren't themselves checked against measurements. In 356 oxide cells both constants were a median 2% above those of a method in VASP, whose static constant erred by about 25% against measured oxides. That one was 1.6 to 1.8 times too high for five of nine films with much La or Zr, and only 0.4 to 0.6 of the four highest measured constants, those of Nb₂O₅, SrTa₂O₆, LaLuO₃ and a bismuth borate.", "electronic_dielectric_constant": 4.74, "static_dielectric_constant": 21.6, "mean_born_charges_e": {"Al": 3.37, "O": -2.5, "Ta": 6.36, "Ti": 5.06}}, "run_times": ["r²SCAN+rVV10 relaxation, perturbation theory with a field and Allen–Feldman sums in our DFT code (104 atoms): 436 s on 16 vCPUs (AMD EPYC)."]}